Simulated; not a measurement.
{"formula": "Tb5Ge3B", "space_group": "P6_3/mcm", "property": "Bader charges", "method": {"name": "r²SCAN, with Bader's analysis of the density", "program": "our DFT code", "known_error": "In our tests on ten compounds of lanthanides with 4f in the core, our DFT code's charge on the lanthanide was 0.03 to 0.08 e higher than VASP's, and no other element's differed by more."}, "notes": ["Sites are numbered by element in the order of the structure's list, and are given only where an element's atoms differ by 0.05 e or more.", "A Bader charge is not an oxidation state: in a salt it's usually smaller, and in an alloy it also counts how the atoms share the space.", "Our own script averages the atoms' charges, and gives any maximum of the density on a bond between two like atoms of a non-metal or metalloid to those atoms.", "Electrons between the atoms, as in an electride, count as an atom's unless the density has a maximum there.", "The remaining notes are on the crystal's structure and ground state.", "Tb is calculated as trivalent, with its 4f electrons held in the core, so their moment and levels are left out. Its PAW file is pslibrary's, regenerated with an added f projector that was set by agreement with VASP."], "structure": {"cell": {"a": 8.612, "c": 6.45}, "sites": [["Tb", "4d", "1/3", "2/3", 0], ["Tb", "6g", 0.2369, 0, 0.25], ["Ge", "6g", 0.5995, 0, 0.25], ["B", "2b", 0, 0, 0]], "relaxed_in": "r²SCAN", "starting_structure": "a calculated one from the Materials Project"}, "values": {"mean_charges_e": {"Tb": 1.45, "Ge": -1.86, "B": -1.67}, "charges_of_unlike_sites_e": {"Tb1": 1.38, "Tb2": 1.49}, "mean_basin_volumes_Å3": {"Tb": 18.5, "Ge": 32.0, "B": 18.8}}, "ground_state": {"method": "r²SCAN", "program": "our DFT code", "energy_above_hull_meV_per_atom": 157, "magnetic_order_without_4f_moments": "none"}, "run_times": {"this_property": ["Our DFT code, r²SCAN single point with Bader charges (18 atoms, 288 k-points): 21 s on 16 vCPUs (AMD EPYC)."]}}